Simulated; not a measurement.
{"formula": "CrNbSe4", "space_group": "P2/m", "property": "band gap", "method": {"name": "HSE06, without phonons or spin–orbit coupling", "program": "dft", "known_error": "In our tests HSE06 left no gap in two magnets that are measured to have one of about 1 eV or more."}, "notes": ["The calculation keeps the crystal's symmetry, so it could miss a gap that needs orbitals or charges to order, or atoms to pair.", "The remaining notes are on the crystal's structure and ground state.", "Without a U, r²SCAN+rVV10 can turn an insulating sulfide or selenide with moments into a metal, as r²SCAN did GaV₄S₈ in our tests, though most such metals had no gap in HSE06 either.", "r²SCAN+rVV10 can give a metal moments that are too large, or that the real one lacks, and can choose the wrong order."], "values": {"band_gap_eV": 0.0}, "structure": {"cell": {"a": 6.049, "b": 3.497, "c": 6.617, "beta": 106.63}, "sites": [["Cr", "1a", 0, 0, 0], ["Nb", "1e", 0.5, 0.5, 0], ["Se", "2m", 0.2455, 0, 0.7496], ["Se", "2n", 0.2372, 0.5, 0.2433]], "relaxed_in": "r²SCAN+rVV10", "starting_structure": "a calculated one from the Alexandria database"}, "ground_state": {"method": "r²SCAN+rVV10", "program": "dft", "energy_above_hull_meV_per_atom": 34, "band_gap_eV": 0.0, "magnetic_order": "antiferromagnetic"}, "run_times": {"this_property": ["HSE06 single point with band energies, 2 runs (12 atoms, 60 k-points, bands at 8 k-points, spin-polarised): 78 to 81 s each on 16 vCPUs (AMD EPYC).", "PBEsol+U single point, 6 runs (12 atoms, 12 k-points, spin-polarised): 9 to 12 s each on 4 vCPUs (AMD EPYC), summing to 65 s.", "PBEsol+U search for the lowest filling of the orbitals (12 atoms, 12 k-points, spin-polarised, light settings): 52 s on 4 vCPUs (AMD EPYC).", "Together these used 50 vCPU-minutes."]}}